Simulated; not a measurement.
{"formula": "Ac4Al3VO12", "space_group": "Im-3m", "property": "refractive index and optical absorption", "method": {"name": "r²SCAN+U by independent particles, moved to HSE06's gap, without excitons, local fields, phonons or spin–orbit coupling", "program": "dft", "known_error": "We have no test on magnets, and in our tests on 54 other crystals with direct gaps over 1.2 eV, it missed the refractive index measured below the gap by 3% on average."}, "notes": ["In a magnet one shift for all transitions is crude, and those within an ion's own shell, which colour many such crystals, are missing. Its magnetic order, with its orbitals, has less symmetry than the given structure, and so adds to any difference between polarisations. Domains, or warmth, would average that part out.", "The onsets share the error of HSE06's gap. In our tests on seven magnetic oxides of Ti or V, HSE06's gap was 0.9 to 2.2 eV wider than the measured one.", "The remaining notes are on the crystal's structure and ground state.", "In our tests on oxides, the gap in r²SCAN with a U missed measured ones by 0.5 eV on average, and was about as often too wide as too narrow.", "r²SCAN+U can choose the wrong magnetic order, or give one to a crystal that really has none."], "caution": "Some of these results are doubtful; see the notes after them.", "values": {"refractive_index_at_long_wavelengths": 1.99, "electronic_permittivity": 3.98, "refractive_index_at_589_nm": 2.02, "abbe_number": 54, "onset_of_direct_absorption_at_1_per_μm_eV": 4.95, "onset_above_band_gap_eV": 1.9, "onset_of_direct_absorption_at_10_per_μm_eV": 7.22, "direct_absorption_at_589_nm_per_μm": 0, "efficiency_of_an_ideal_solar_cell_0.5_μm_thick_by_direct_absorption_percent": 0.4}, "structure": {"cell": {"a": 7.783}, "sites": [["Al", "6b", 0, 0.5, 0.5], ["Ac", "8c", 0.25, 0.25, 0.25], ["V", "2a", 0, 0, 0], ["O", "12d", 0.25, 0, 0.5], ["O", "12e", 0.2573, 0, 0]], "relaxed_in": "r²SCAN+U (U = 1 eV on V)", "starting_structure": "a calculated one from the Alexandria database"}, "ground_state": {"method": "r²SCAN+U", "program": "dft", "energy_above_hull_meV_per_atom": 4, "magnetic_order": "ferromagnetic", "kind_of_order_is_decided_in_this_method": false}, "notes_on_the_results": {"notes": ["Every transition is moved up by 1.56 eV, which makes the least direct gap 3.12 eV, as in HSE06. The band gap in HSE06 is 3.05 eV, and without phonons nothing is absorbed between the two. The calculated cell is nearly 4 copies of a smaller one, whose bands it folds together, so the least direct gap here may be an indirect gap of that smaller cell.", "The transition across r²SCAN+U's least direct gap, at N in this cell's folded zone, is forbidden or nearly so: its Kane energy 2|p|²/m is under 0.01 eV. No transition at that point up to 3.0 eV higher has a mean Kane energy of 1 eV.", "Direct absorption that is under 1 per μm, but can still matter in a thick piece, begins at the least direct gap of 3.12 eV.", "The polarisations' onsets lie close together: their spread, from where one reaches 1 per μm to where all do, is 0.07 eV.", "Sunlight (AM1.5G) offers 1.6 mA/cm² above the band gap of 3.05 eV, of which a film 500 nm thick on a mirror, with no reflection at its front, absorbs 0.2 by direct transitions. With only the radiative loss of a perfect absorber with that gap, a film's efficiency would be 0.4%.", "The order of its spins splits polarisations that the given structure makes alike, so the spread of the onsets is unsure, and the birefringence may owe something to that order.", "The remaining notes are on the crystal's structure and ground state.", "The magnetic order is undecided, since the lowest states are too close to rank with confidence."]}, "run_times": {"this_property": ["HSE06 single point with band energies (20 atoms, 3×3×3 k-mesh, bands at 5 k-points, spin-polarised): 32 s on 32 vCPUs (Intel Xeon).", "r²SCAN+U single point with independent-particle optics, 2 runs (20 atoms, 6×6×6 k-mesh, spin-polarised): 53 s (1 k-point for the optics, 81 empty bands) and 13 min (107 empty bands, k·p interpolation between the k-points) on 16 vCPUs (Intel Xeon).", "Together these used 4.0 vCPU-hours."]}}